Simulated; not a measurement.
{"formula": "SnSe3", "space_group": "P2_1/m", "property": "Bader charges", "method": {"name": "r²SCAN+rVV10, with Bader's analysis of the density", "program": "our DFT code", "known_error": "In our tests on over 100 crystals, our DFT code's and VASP's mean charges of an element differed by 0.01 e in the median, and by about 0.3 e at most, in perchlorates, where our DFT code's match a calculation with all the electrons."}, "notes": ["Sites are numbered by element in the order of the structure's list, and are given only where an element's atoms differ by 0.05 e or more.", "A Bader charge is not an oxidation state: in a salt it's usually smaller, and in an alloy it also counts how the atoms share the space.", "Our own script averages the atoms' charges, and gives any maximum of the density on a bond between two like atoms of a non-metal or metalloid to those atoms.", "Electrons between the atoms, as in an electride, count as an atom's unless the density has a maximum there.", "The values leave out spin–orbit coupling."], "structure": {"cell": {"a": 5.82, "b": 4.111, "c": 9.553, "beta": 107.5}, "sites": [["Sn", "2e", 0.2105, 0.25, 0.402], ["Se", "2e", 0.689, 0.25, 0.3891], ["Se", "2e", 0.7128, 0.25, 0.95], ["Se", "2e", 0.9953, 0.25, 0.8378]], "relaxed_in": "r²SCAN+rVV10", "starting_structure": "a calculated one from the Alexandria database"}, "values": {"mean_charges_e": {"Sn": 0.98, "Se": -0.33}, "charges_of_unlike_sites_e": {"Se1": -0.81, "Se2": -0.05, "Se3": -0.12}, "mean_basin_volumes_Å3": {"Sn": 22.0, "Se": 29.0}}, "ground_state": {"method": "r²SCAN+rVV10", "program": "our DFT code", "energy_above_hull_meV_per_atom": 153, "magnetic_order": "none"}, "run_times": {"this_property": ["Our DFT code, r²SCAN+rVV10 single point with Bader charges (8 atoms, 432 k-points): 12 s on 16 vCPUs (AMD EPYC)."]}}